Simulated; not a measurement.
{"series": "A molecule breaks one of a surface atom's bonds (the proton's relay: none; the surface: β-Si₃N₄(0001) with 6.0 NH₂ and 6.0 NH per nm²; the site: 1; the bond: to *NH (a back bond); the atom's end groups: F; the atom's bonds to the solid: 3)", "what_changes": "the etchant", "about": "These values are gathered from the members' own records, and the series may have further members that aren't given here. A pair of members is compared in the methods that have both. The methods disagree on it if two put it in opposite orders, each by more than any stated margin, and it's otherwise too close to tell if one is within that margin. Signs are counted likewise. A percentage is null where the mean size is within the margin. Agreement between methods doesn't show that they're right.", "quantities": [{"quantity": "the barrier from the lowest earlier minimum on the surface to the saddle, in eV", "methods_and_checks": [{"for": ["CH₃F", "F₂"], "about": "Plane-wave PAW DFT on slabs in VASP 6.6.1, with no zero-point terms. A learned potential proposed the structures, r²SCAN+rVV10 converged them, and any other method is a single point on those. Where 17 saddles from the same search were set against experiments, mostly for small molecules on silicon and metals, r²SCAN+rVV10's energy from the gas was off by 0.38 eV on average (70% of their mean size), and too low in 16. Against seven measured activation energies of eliminations from silanes, halodisilanes and germanes in the gas, r²SCAN+rVV10 with zero-point terms was off by 0.18 eV on average (8%), and missed our mark on the changes between like reactions (0.28 eV off, or about 100% of their mean size). On those molecules ωB97M-V (7%) and CCSD(T) (5%) met our marks. The highest step of one atom's removal didn't predict the measured activation energies of eight whole etches of Si and SiO₂, and missed our mark. Three of those, all by halogens or their atoms, had a stage for which no path to a stable product was found, and the other five were off by 0.8 eV on average (about 80%). These checks, and any counts of repeated searches, are from calculations in our DFT code, another code. The quickest 26 of 28 steps that were searched afresh in both codes had the same sort of outcome, though in one a search found only a part of the path. Their r²SCAN+rVV10 barriers and other energies differed by a mean 0.018 eV (under 2%), and by at most 0.05 eV but for two reaction energies (0.13 and 0.28 eV), whose searches probably found different products. The other 2 weren't compared. RPBE has no dispersion term, so can put a state that dispersion binds, as it does a large adsorbed molecule, far too high. The methods' agreement is therefore also counted without it."}, {"for": ["H₂S", "NH₃", "PF₅"], "about": "Plane-wave PAW DFT on slabs in VASP 6.6.1, with no zero-point terms. A learned potential proposed the structures, r²SCAN+rVV10 converged them, and any other method is a single point on those. Where 17 saddles from the same search were set against experiments, mostly for small molecules on silicon and metals, r²SCAN+rVV10's energy from the gas was off by 0.38 eV on average (70% of their mean size), and too low in 16. Against seven measured activation energies of eliminations from silanes, halodisilanes and germanes in the gas, r²SCAN+rVV10 with zero-point terms was off by 0.18 eV on average (8%), and missed our mark on the changes between like reactions (0.28 eV off, or about 100% of their mean size). On those molecules ωB97M-V (7%) and CCSD(T) (5%) met our marks. The highest step of one atom's removal didn't predict the measured activation energies of eight whole etches of Si and SiO₂, and missed our mark. Three of those, all by halogens or their atoms, had a stage for which no path to a stable product was found, and the other five were off by 0.8 eV on average (about 80%). These checks, and any counts of repeated searches, are from calculations in our DFT code, another code. The quickest 26 of 28 steps that were searched afresh in both codes had the same sort of outcome, though in one a search found only a part of the path. Their r²SCAN+rVV10 barriers and other energies differed by a mean 0.018 eV (under 2%), and by at most 0.05 eV but for two reaction energies (0.13 and 0.28 eV), whose searches probably found different products. The other 2 weren't compared. RPBE has no dispersion term, so can put a state that dispersion binds, as it does a large adsorbed molecule, far too high. The methods' agreement is therefore also counted without it. A value “on a cluster” is a hybrid's on the slab, corrected to the named method on a cluster that is cut from it, and so isn't independent of that hybrid's."}], "members": [{"member": "CH₃F", "note": "No path was found. The bond may stay as a dative one, so this is an addition across it."}, {"member": "F₂", "note": "No path was found. A search for the etchant's first reaction there has a record of its own."}, {"member": "H₂S", "note": "Its own record lists a doubt. The bond may stay as a dative one, so this is an addition across it.", "r²SCAN+rVV10": 1.34, "CCSD(T) on a cluster": 1.51, "HSE06-D3(BJ)": 1.34, "rev-vdW-DF2": 1.3, "RPBE": 1.64, "ωB97M-V on a cluster": 1.42}, {"member": "NH₃", "note": "Its own record lists a doubt. The bond may stay as a dative one, so this is an addition across it.", "r²SCAN+rVV10": 2.25, "CCSD(T) on a cluster": 2.49, "HSE06-D3(BJ)": 2.3, "rev-vdW-DF2": 2.17, "RPBE": 2.71, "ωB97M-V on a cluster": 2.42}, {"member": "PF₅", "note": "Other bonds changed too, so its value isn't this step's. The bond may stay as a dative one, so this is an addition across it. Its path starts after some of the surface's atoms have changed their bonds, whose barrier wasn't calculated. Its path starts from an adduct with the surface, whose forming wasn't followed."}], "agreement": {"margin": 0.03, "all methods but CCSD(T) on a cluster and RPBE and ωB97M-V on a cluster": {"on_each_member's_sign": {"agree": 2, "disagree": 0}, "on_each_pair's_order": {"agree": 1, "disagree": 0}}, "all methods": {"on_each_member's_sign": {"agree": 2, "disagree": 0}, "on_each_pair's_order": {"agree": 1, "disagree": 0}}, "HSE06-D3(BJ) against r²SCAN+rVV10": {"on_each_member's_sign": {"agree": 2, "disagree": 0}, "on_each_pair's_order": {"agree": 1, "disagree": 0}, "mean_difference": 0.025, "mean_absolute_difference_as_percent_of_the_mean_size": 1.4, "mean_absolute_difference_in_changes_between_members_as_percent_of_their_mean_size": 5.5}, "rev-vdW-DF2 against r²SCAN+rVV10": {"on_each_member's_sign": {"agree": 2, "disagree": 0}, "on_each_pair's_order": {"agree": 1, "disagree": 0}, "mean_difference": -0.06, "mean_absolute_difference_as_percent_of_the_mean_size": 3.3, "mean_absolute_difference_in_changes_between_members_as_percent_of_their_mean_size": 4.4}, "CCSD(T) on a cluster against r²SCAN+rVV10": {"on_each_member's_sign": {"agree": 2, "disagree": 0}, "on_each_pair's_order": {"agree": 1, "disagree": 0}, "mean_difference": 0.205, "mean_absolute_difference_as_percent_of_the_mean_size": 11.4, "mean_absolute_difference_in_changes_between_members_as_percent_of_their_mean_size": 7.7}, "RPBE against r²SCAN+rVV10": {"on_each_member's_sign": {"agree": 2, "disagree": 0}, "on_each_pair's_order": {"agree": 1, "disagree": 0}, "mean_difference": 0.38, "mean_absolute_difference_as_percent_of_the_mean_size": 21.2, "mean_absolute_difference_in_changes_between_members_as_percent_of_their_mean_size": 17.6}, "ωB97M-V on a cluster against r²SCAN+rVV10": {"on_each_member's_sign": {"agree": 2, "disagree": 0}, "on_each_pair's_order": {"agree": 1, "disagree": 0}, "mean_difference": 0.125, "mean_absolute_difference_as_percent_of_the_mean_size": 7.0, "mean_absolute_difference_in_changes_between_members_as_percent_of_their_mean_size": 9.9}}}, {"quantity": "the largest rise on the whole way from the reactants to the products, any desorption included, in eV", "methods_and_checks": [{"for": ["CH₃F", "F₂"], "about": "Plane-wave PAW DFT on slabs in VASP 6.6.1, with no zero-point terms. A learned potential proposed the structures, r²SCAN+rVV10 converged them, and any other method is a single point on those. Where 17 saddles from the same search were set against experiments, mostly for small molecules on silicon and metals, r²SCAN+rVV10's energy from the gas was off by 0.38 eV on average (70% of their mean size), and too low in 16. Against seven measured activation energies of eliminations from silanes, halodisilanes and germanes in the gas, r²SCAN+rVV10 with zero-point terms was off by 0.18 eV on average (8%), and missed our mark on the changes between like reactions (0.28 eV off, or about 100% of their mean size). On those molecules ωB97M-V (7%) and CCSD(T) (5%) met our marks. The highest step of one atom's removal didn't predict the measured activation energies of eight whole etches of Si and SiO₂, and missed our mark. Three of those, all by halogens or their atoms, had a stage for which no path to a stable product was found, and the other five were off by 0.8 eV on average (about 80%). These checks, and any counts of repeated searches, are from calculations in our DFT code, another code. The quickest 26 of 28 steps that were searched afresh in both codes had the same sort of outcome, though in one a search found only a part of the path. Their r²SCAN+rVV10 barriers and other energies differed by a mean 0.018 eV (under 2%), and by at most 0.05 eV but for two reaction energies (0.13 and 0.28 eV), whose searches probably found different products. The other 2 weren't compared. RPBE has no dispersion term, so can put a state that dispersion binds, as it does a large adsorbed molecule, far too high. The methods' agreement is therefore also counted without it."}, {"for": ["H₂S", "NH₃", "PF₅"], "about": "Plane-wave PAW DFT on slabs in VASP 6.6.1, with no zero-point terms. A learned potential proposed the structures, r²SCAN+rVV10 converged them, and any other method is a single point on those. Where 17 saddles from the same search were set against experiments, mostly for small molecules on silicon and metals, r²SCAN+rVV10's energy from the gas was off by 0.38 eV on average (70% of their mean size), and too low in 16. Against seven measured activation energies of eliminations from silanes, halodisilanes and germanes in the gas, r²SCAN+rVV10 with zero-point terms was off by 0.18 eV on average (8%), and missed our mark on the changes between like reactions (0.28 eV off, or about 100% of their mean size). On those molecules ωB97M-V (7%) and CCSD(T) (5%) met our marks. The highest step of one atom's removal didn't predict the measured activation energies of eight whole etches of Si and SiO₂, and missed our mark. Three of those, all by halogens or their atoms, had a stage for which no path to a stable product was found, and the other five were off by 0.8 eV on average (about 80%). These checks, and any counts of repeated searches, are from calculations in our DFT code, another code. The quickest 26 of 28 steps that were searched afresh in both codes had the same sort of outcome, though in one a search found only a part of the path. Their r²SCAN+rVV10 barriers and other energies differed by a mean 0.018 eV (under 2%), and by at most 0.05 eV but for two reaction energies (0.13 and 0.28 eV), whose searches probably found different products. The other 2 weren't compared. RPBE has no dispersion term, so can put a state that dispersion binds, as it does a large adsorbed molecule, far too high. The methods' agreement is therefore also counted without it. A value “on a cluster” is a hybrid's on the slab, corrected to the named method on a cluster that is cut from it, and so isn't independent of that hybrid's."}], "members": [{"member": "CH₃F", "note": "No path was found. The bond may stay as a dative one, so this is an addition across it."}, {"member": "F₂", "note": "No path was found. A search for the etchant's first reaction there has a record of its own."}, {"member": "H₂S", "note": "Its own record lists a doubt. The bond may stay as a dative one, so this is an addition across it.", "r²SCAN+rVV10": 1.34, "CCSD(T) on a cluster": 1.51, "HSE06-D3(BJ)": 1.34, "rev-vdW-DF2": 1.3, "RPBE": 1.67, "ωB97M-V on a cluster": 1.42}, {"member": "NH₃", "note": "Its own record lists a doubt. The bond may stay as a dative one, so this is an addition across it.", "r²SCAN+rVV10": 2.25, "CCSD(T) on a cluster": 2.49, "HSE06-D3(BJ)": 2.3, "rev-vdW-DF2": 2.17, "RPBE": 2.71, "ωB97M-V on a cluster": 2.42}, {"member": "PF₅", "note": "Other bonds changed too, so its value isn't this step's. The bond may stay as a dative one, so this is an addition across it. Its path starts after some of the surface's atoms have changed their bonds, whose barrier wasn't calculated. Its path starts from an adduct with the surface, whose forming wasn't followed."}], "agreement": {"margin": 0.03, "all methods but CCSD(T) on a cluster and RPBE and ωB97M-V on a cluster": {"on_each_member's_sign": {"agree": 2, "disagree": 0}, "on_each_pair's_order": {"agree": 1, "disagree": 0}}, "all methods": {"on_each_member's_sign": {"agree": 2, "disagree": 0}, "on_each_pair's_order": {"agree": 1, "disagree": 0}}, "HSE06-D3(BJ) against r²SCAN+rVV10": {"on_each_member's_sign": {"agree": 2, "disagree": 0}, "on_each_pair's_order": {"agree": 1, "disagree": 0}, "mean_difference": 0.025, "mean_absolute_difference_as_percent_of_the_mean_size": 1.4, "mean_absolute_difference_in_changes_between_members_as_percent_of_their_mean_size": 5.5}, "rev-vdW-DF2 against r²SCAN+rVV10": {"on_each_member's_sign": {"agree": 2, "disagree": 0}, "on_each_pair's_order": {"agree": 1, "disagree": 0}, "mean_difference": -0.06, "mean_absolute_difference_as_percent_of_the_mean_size": 3.3, "mean_absolute_difference_in_changes_between_members_as_percent_of_their_mean_size": 4.4}, "CCSD(T) on a cluster against r²SCAN+rVV10": {"on_each_member's_sign": {"agree": 2, "disagree": 0}, "on_each_pair's_order": {"agree": 1, "disagree": 0}, "mean_difference": 0.205, "mean_absolute_difference_as_percent_of_the_mean_size": 11.4, "mean_absolute_difference_in_changes_between_members_as_percent_of_their_mean_size": 7.7}, "RPBE against r²SCAN+rVV10": {"on_each_member's_sign": {"agree": 2, "disagree": 0}, "on_each_pair's_order": {"agree": 1, "disagree": 0}, "mean_difference": 0.395, "mean_absolute_difference_as_percent_of_the_mean_size": 22.0, "mean_absolute_difference_in_changes_between_members_as_percent_of_their_mean_size": 14.3}, "ωB97M-V on a cluster against r²SCAN+rVV10": {"on_each_member's_sign": {"agree": 2, "disagree": 0}, "on_each_pair's_order": {"agree": 1, "disagree": 0}, "mean_difference": 0.125, "mean_absolute_difference_as_percent_of_the_mean_size": 7.0, "mean_absolute_difference_in_changes_between_members_as_percent_of_their_mean_size": 9.9}}}, {"quantity": "the saddle's energy from the gas, in eV", "methods_and_checks": [{"for": ["CH₃F", "F₂"], "about": "Plane-wave PAW DFT on slabs in VASP 6.6.1, with no zero-point terms. A learned potential proposed the structures, r²SCAN+rVV10 converged them, and any other method is a single point on those. Where 17 saddles from the same search were set against experiments, mostly for small molecules on silicon and metals, r²SCAN+rVV10's energy from the gas was off by 0.38 eV on average (70% of their mean size), and too low in 16. Against seven measured activation energies of eliminations from silanes, halodisilanes and germanes in the gas, r²SCAN+rVV10 with zero-point terms was off by 0.18 eV on average (8%), and missed our mark on the changes between like reactions (0.28 eV off, or about 100% of their mean size). On those molecules ωB97M-V (7%) and CCSD(T) (5%) met our marks. The highest step of one atom's removal didn't predict the measured activation energies of eight whole etches of Si and SiO₂, and missed our mark. Three of those, all by halogens or their atoms, had a stage for which no path to a stable product was found, and the other five were off by 0.8 eV on average (about 80%). These checks, and any counts of repeated searches, are from calculations in our DFT code, another code. The quickest 26 of 28 steps that were searched afresh in both codes had the same sort of outcome, though in one a search found only a part of the path. Their r²SCAN+rVV10 barriers and other energies differed by a mean 0.018 eV (under 2%), and by at most 0.05 eV but for two reaction energies (0.13 and 0.28 eV), whose searches probably found different products. The other 2 weren't compared. RPBE has no dispersion term, so can put a state that dispersion binds, as it does a large adsorbed molecule, far too high. The methods' agreement is therefore also counted without it."}, {"for": ["H₂S", "NH₃", "PF₅"], "about": "Plane-wave PAW DFT on slabs in VASP 6.6.1, with no zero-point terms. A learned potential proposed the structures, r²SCAN+rVV10 converged them, and any other method is a single point on those. Where 17 saddles from the same search were set against experiments, mostly for small molecules on silicon and metals, r²SCAN+rVV10's energy from the gas was off by 0.38 eV on average (70% of their mean size), and too low in 16. Against seven measured activation energies of eliminations from silanes, halodisilanes and germanes in the gas, r²SCAN+rVV10 with zero-point terms was off by 0.18 eV on average (8%), and missed our mark on the changes between like reactions (0.28 eV off, or about 100% of their mean size). On those molecules ωB97M-V (7%) and CCSD(T) (5%) met our marks. The highest step of one atom's removal didn't predict the measured activation energies of eight whole etches of Si and SiO₂, and missed our mark. Three of those, all by halogens or their atoms, had a stage for which no path to a stable product was found, and the other five were off by 0.8 eV on average (about 80%). These checks, and any counts of repeated searches, are from calculations in our DFT code, another code. The quickest 26 of 28 steps that were searched afresh in both codes had the same sort of outcome, though in one a search found only a part of the path. Their r²SCAN+rVV10 barriers and other energies differed by a mean 0.018 eV (under 2%), and by at most 0.05 eV but for two reaction energies (0.13 and 0.28 eV), whose searches probably found different products. The other 2 weren't compared. RPBE has no dispersion term, so can put a state that dispersion binds, as it does a large adsorbed molecule, far too high. The methods' agreement is therefore also counted without it. A value “on a cluster” is a hybrid's on the slab, corrected to the named method on a cluster that is cut from it, and so isn't independent of that hybrid's."}], "members": [{"member": "CH₃F", "note": "No path was found. The bond may stay as a dative one, so this is an addition across it."}, {"member": "F₂", "note": "No path was found. A search for the etchant's first reaction there has a record of its own."}, {"member": "H₂S", "note": "Its own record lists a doubt. The bond may stay as a dative one, so this is an addition across it.", "r²SCAN+rVV10": 1.03, "CCSD(T) on a cluster": 1.2, "HSE06-D3(BJ)": 1.01, "rev-vdW-DF2": 1.02, "RPBE": 1.65, "ωB97M-V on a cluster": 1.11}, {"member": "NH₃", "note": "Its own record lists a doubt. The bond may stay as a dative one, so this is an addition across it.", "r²SCAN+rVV10": 1.91, "CCSD(T) on a cluster": 2.17, "HSE06-D3(BJ)": 1.97, "rev-vdW-DF2": 1.86, "RPBE": 2.63, "ωB97M-V on a cluster": 2.1}, {"member": "PF₅", "note": "Other bonds changed too, so its value isn't this step's. The bond may stay as a dative one, so this is an addition across it. Its path starts after some of the surface's atoms have changed their bonds, whose barrier wasn't calculated. Its path starts from an adduct with the surface, whose forming wasn't followed."}], "agreement": {"margin": 0.03, "all methods but CCSD(T) on a cluster and RPBE and ωB97M-V on a cluster": {"on_each_member's_sign": {"agree": 2, "disagree": 0}, "on_each_pair's_order": {"agree": 1, "disagree": 0}}, "all methods": {"on_each_member's_sign": {"agree": 2, "disagree": 0}, "on_each_pair's_order": {"agree": 1, "disagree": 0}}, "HSE06-D3(BJ) against r²SCAN+rVV10": {"on_each_member's_sign": {"agree": 2, "disagree": 0}, "on_each_pair's_order": {"agree": 1, "disagree": 0}, "mean_difference": 0.02, "mean_absolute_difference_as_percent_of_the_mean_size": 2.7, "mean_absolute_difference_in_changes_between_members_as_percent_of_their_mean_size": 9.1}, "rev-vdW-DF2 against r²SCAN+rVV10": {"on_each_member's_sign": {"agree": 2, "disagree": 0}, "on_each_pair's_order": {"agree": 1, "disagree": 0}, "mean_difference": -0.03, "mean_absolute_difference_as_percent_of_the_mean_size": 2.0, "mean_absolute_difference_in_changes_between_members_as_percent_of_their_mean_size": 4.5}, "CCSD(T) on a cluster against r²SCAN+rVV10": {"on_each_member's_sign": {"agree": 2, "disagree": 0}, "on_each_pair's_order": {"agree": 1, "disagree": 0}, "mean_difference": 0.215, "mean_absolute_difference_as_percent_of_the_mean_size": 14.6, "mean_absolute_difference_in_changes_between_members_as_percent_of_their_mean_size": 10.2}, "RPBE against r²SCAN+rVV10": {"on_each_member's_sign": {"agree": 2, "disagree": 0}, "on_each_pair's_order": {"agree": 1, "disagree": 0}, "mean_difference": 0.67, "mean_absolute_difference_as_percent_of_the_mean_size": 45.6, "mean_absolute_difference_in_changes_between_members_as_percent_of_their_mean_size": 11.4}, "ωB97M-V on a cluster against r²SCAN+rVV10": {"on_each_member's_sign": {"agree": 2, "disagree": 0}, "on_each_pair's_order": {"agree": 1, "disagree": 0}, "mean_difference": 0.135, "mean_absolute_difference_as_percent_of_the_mean_size": 9.2, "mean_absolute_difference_in_changes_between_members_as_percent_of_their_mean_size": 12.5}}}, {"quantity": "the adsorption energy, in eV", "methods_and_checks": [{"for": ["CH₃F"], "about": "Plane-wave PAW DFT on slabs in VASP 6.6.1, with no zero-point terms. A learned potential proposed the structures, r²SCAN+rVV10 converged them, and any other method is a single point on those. Where 17 saddles from the same search were set against experiments, mostly for small molecules on silicon and metals, r²SCAN+rVV10's energy from the gas was off by 0.38 eV on average (70% of their mean size), and too low in 16. Against seven measured activation energies of eliminations from silanes, halodisilanes and germanes in the gas, r²SCAN+rVV10 with zero-point terms was off by 0.18 eV on average (8%), and missed our mark on the changes between like reactions (0.28 eV off, or about 100% of their mean size). On those molecules ωB97M-V (7%) and CCSD(T) (5%) met our marks. The highest step of one atom's removal didn't predict the measured activation energies of eight whole etches of Si and SiO₂, and missed our mark. Three of those, all by halogens or their atoms, had a stage for which no path to a stable product was found, and the other five were off by 0.8 eV on average (about 80%). These checks, and any counts of repeated searches, are from calculations in our DFT code, another code. The quickest 26 of 28 steps that were searched afresh in both codes had the same sort of outcome, though in one a search found only a part of the path. Their r²SCAN+rVV10 barriers and other energies differed by a mean 0.018 eV (under 2%), and by at most 0.05 eV but for two reaction energies (0.13 and 0.28 eV), whose searches probably found different products. The other 2 weren't compared. RPBE has no dispersion term, so can put a state that dispersion binds, as it does a large adsorbed molecule, far too high. The methods' agreement is therefore also counted without it."}, {"for": ["H₂S", "NH₃", "PF₅"], "about": "Plane-wave PAW DFT on slabs in VASP 6.6.1, with no zero-point terms. A learned potential proposed the structures, r²SCAN+rVV10 converged them, and any other method is a single point on those. Where 17 saddles from the same search were set against experiments, mostly for small molecules on silicon and metals, r²SCAN+rVV10's energy from the gas was off by 0.38 eV on average (70% of their mean size), and too low in 16. Against seven measured activation energies of eliminations from silanes, halodisilanes and germanes in the gas, r²SCAN+rVV10 with zero-point terms was off by 0.18 eV on average (8%), and missed our mark on the changes between like reactions (0.28 eV off, or about 100% of their mean size). On those molecules ωB97M-V (7%) and CCSD(T) (5%) met our marks. The highest step of one atom's removal didn't predict the measured activation energies of eight whole etches of Si and SiO₂, and missed our mark. Three of those, all by halogens or their atoms, had a stage for which no path to a stable product was found, and the other five were off by 0.8 eV on average (about 80%). These checks, and any counts of repeated searches, are from calculations in our DFT code, another code. The quickest 26 of 28 steps that were searched afresh in both codes had the same sort of outcome, though in one a search found only a part of the path. Their r²SCAN+rVV10 barriers and other energies differed by a mean 0.018 eV (under 2%), and by at most 0.05 eV but for two reaction energies (0.13 and 0.28 eV), whose searches probably found different products. The other 2 weren't compared. RPBE has no dispersion term, so can put a state that dispersion binds, as it does a large adsorbed molecule, far too high. The methods' agreement is therefore also counted without it. A value “on a cluster” is a hybrid's on the slab, corrected to the named method on a cluster that is cut from it, and so isn't independent of that hybrid's."}], "members": [{"member": "CH₃F", "note": "Its own record lists a doubt. The bond may stay as a dative one, so this is an addition across it.", "r²SCAN+rVV10": -0.29, "HSE06-D3(BJ)": -0.26, "rev-vdW-DF2": -0.25, "RPBE": 0.04}, {"member": "H₂S", "note": "Its own record lists a doubt. The bond may stay as a dative one, so this is an addition across it.", "r²SCAN+rVV10": -0.31, "CCSD(T) on a cluster": -0.3, "HSE06-D3(BJ)": -0.33, "rev-vdW-DF2": -0.28, "RPBE": 0.01, "ωB97M-V on a cluster": -0.31}, {"member": "NH₃", "note": "Its own record lists a doubt. The bond may stay as a dative one, so this is an addition across it.", "r²SCAN+rVV10": -0.34, "CCSD(T) on a cluster": -0.32, "HSE06-D3(BJ)": -0.33, "rev-vdW-DF2": -0.31, "RPBE": -0.08, "ωB97M-V on a cluster": -0.33}, {"member": "PF₅", "note": "Its own record lists a doubt. The bond may stay as a dative one, so this is an addition across it. Its path starts after some of the surface's atoms have changed their bonds, whose barrier wasn't calculated. Its path starts from an adduct with the surface, whose forming wasn't followed.", "r²SCAN+rVV10": -0.52, "HSE06-D3(BJ)": -0.43, "rev-vdW-DF2": -0.4, "RPBE": 0.25, "ωB97M-V on a cluster": -0.48}], "agreement": {"margin": 0.03, "all methods but RPBE and CCSD(T) on a cluster and ωB97M-V on a cluster": {"on_each_member's_sign": {"agree": 4, "disagree": 0}, "on_each_pair's_order": {"agree": 4, "disagree": 0, "too_close_to_tell": 2}}, "all methods": {"on_each_member's_sign": {"agree": 1, "disagree": 2, "too_close_to_tell": 1}, "on_each_pair's_order": {"agree": 1, "disagree": 3, "too_close_to_tell": 2}}, "HSE06-D3(BJ) against r²SCAN+rVV10": {"on_each_member's_sign": {"agree": 4, "disagree": 0}, "on_each_pair's_order": {"agree": 4, "disagree": 0, "too_close_to_tell": 2}, "mean_difference": 0.0275, "mean_absolute_difference_as_percent_of_the_mean_size": 10.3, "mean_absolute_difference_in_changes_between_members_as_percent_of_their_mean_size": 48.6}, "rev-vdW-DF2 against r²SCAN+rVV10": {"on_each_member's_sign": {"agree": 4, "disagree": 0}, "on_each_pair's_order": {"agree": 4, "disagree": 0, "too_close_to_tell": 2}, "mean_difference": 0.055, "mean_absolute_difference_as_percent_of_the_mean_size": 15.1, "mean_absolute_difference_in_changes_between_members_as_percent_of_their_mean_size": 38.9}, "RPBE against r²SCAN+rVV10": {"on_each_member's_sign": {"agree": 1, "disagree": 2, "too_close_to_tell": 1}, "on_each_pair's_order": {"agree": 1, "disagree": 3, "too_close_to_tell": 2}, "mean_difference": 0.42, "mean_absolute_difference_as_percent_of_the_mean_size": 115.1, "mean_absolute_difference_in_changes_between_members_as_percent_of_their_mean_size": 213.9}, "ωB97M-V on a cluster against r²SCAN+rVV10": {"on_each_member's_sign": {"agree": 3, "disagree": 0}, "on_each_pair's_order": {"agree": 2, "disagree": 0, "too_close_to_tell": 1}, "mean_difference": 0.0167, "mean_absolute_difference_as_percent_of_the_mean_size": 4.3, "mean_absolute_difference_in_changes_between_members_as_percent_of_their_mean_size": 19.0}, "CCSD(T) on a cluster against r²SCAN+rVV10": {"on_each_member's_sign": {"agree": 2, "disagree": 0}, "on_each_pair's_order": {"agree": 0, "disagree": 0, "too_close_to_tell": 1}, "mean_difference": 0.015, "mean_absolute_difference_as_percent_of_the_mean_size": 4.6, "mean_absolute_difference_in_changes_between_members_as_percent_of_their_mean_size": 33.3}}}, {"quantity": "the reaction energy, in eV", "methods_and_checks": [{"for": ["CH₃F", "F₂"], "about": "Plane-wave PAW DFT on slabs in VASP 6.6.1, with no zero-point terms. A learned potential proposed the structures, r²SCAN+rVV10 converged them, and any other method is a single point on those. Where 17 saddles from the same search were set against experiments, mostly for small molecules on silicon and metals, r²SCAN+rVV10's energy from the gas was off by 0.38 eV on average (70% of their mean size), and too low in 16. Against seven measured activation energies of eliminations from silanes, halodisilanes and germanes in the gas, r²SCAN+rVV10 with zero-point terms was off by 0.18 eV on average (8%), and missed our mark on the changes between like reactions (0.28 eV off, or about 100% of their mean size). On those molecules ωB97M-V (7%) and CCSD(T) (5%) met our marks. The highest step of one atom's removal didn't predict the measured activation energies of eight whole etches of Si and SiO₂, and missed our mark. Three of those, all by halogens or their atoms, had a stage for which no path to a stable product was found, and the other five were off by 0.8 eV on average (about 80%). These checks, and any counts of repeated searches, are from calculations in our DFT code, another code. The quickest 26 of 28 steps that were searched afresh in both codes had the same sort of outcome, though in one a search found only a part of the path. Their r²SCAN+rVV10 barriers and other energies differed by a mean 0.018 eV (under 2%), and by at most 0.05 eV but for two reaction energies (0.13 and 0.28 eV), whose searches probably found different products. The other 2 weren't compared. RPBE has no dispersion term, so can put a state that dispersion binds, as it does a large adsorbed molecule, far too high. The methods' agreement is therefore also counted without it."}, {"for": ["H₂S", "NH₃", "PF₅"], "about": "Plane-wave PAW DFT on slabs in VASP 6.6.1, with no zero-point terms. A learned potential proposed the structures, r²SCAN+rVV10 converged them, and any other method is a single point on those. Where 17 saddles from the same search were set against experiments, mostly for small molecules on silicon and metals, r²SCAN+rVV10's energy from the gas was off by 0.38 eV on average (70% of their mean size), and too low in 16. Against seven measured activation energies of eliminations from silanes, halodisilanes and germanes in the gas, r²SCAN+rVV10 with zero-point terms was off by 0.18 eV on average (8%), and missed our mark on the changes between like reactions (0.28 eV off, or about 100% of their mean size). On those molecules ωB97M-V (7%) and CCSD(T) (5%) met our marks. The highest step of one atom's removal didn't predict the measured activation energies of eight whole etches of Si and SiO₂, and missed our mark. Three of those, all by halogens or their atoms, had a stage for which no path to a stable product was found, and the other five were off by 0.8 eV on average (about 80%). These checks, and any counts of repeated searches, are from calculations in our DFT code, another code. The quickest 26 of 28 steps that were searched afresh in both codes had the same sort of outcome, though in one a search found only a part of the path. Their r²SCAN+rVV10 barriers and other energies differed by a mean 0.018 eV (under 2%), and by at most 0.05 eV but for two reaction energies (0.13 and 0.28 eV), whose searches probably found different products. The other 2 weren't compared. RPBE has no dispersion term, so can put a state that dispersion binds, as it does a large adsorbed molecule, far too high. The methods' agreement is therefore also counted without it. A value “on a cluster” is a hybrid's on the slab, corrected to the named method on a cluster that is cut from it, and so isn't independent of that hybrid's."}], "members": [{"member": "CH₃F", "note": "Its own record lists a doubt. The bond may stay as a dative one, so this is an addition across it.", "r²SCAN+rVV10": 1.34, "HSE06-D3(BJ)": 1.47, "rev-vdW-DF2": 1.42, "RPBE": 2.47}, {"member": "F₂", "note": "Its own record lists a doubt. A search for the etchant's first reaction there has a record of its own.", "r²SCAN+rVV10": -0.9, "HSE06-D3(BJ)": -0.49, "rev-vdW-DF2": -0.79, "RPBE": 0.03}, {"member": "H₂S", "note": "Its own record lists a doubt. The bond may stay as a dative one, so this is an addition across it.", "r²SCAN+rVV10": 0.97, "CCSD(T) on a cluster": 1.12, "HSE06-D3(BJ)": 0.95, "rev-vdW-DF2": 0.96, "RPBE": 1.67, "ωB97M-V on a cluster": 1.06}, {"member": "NH₃", "note": "Its own record lists a doubt. The bond may stay as a dative one, so this is an addition across it.", "r²SCAN+rVV10": 1.29, "CCSD(T) on a cluster": 1.39, "HSE06-D3(BJ)": 1.35, "rev-vdW-DF2": 1.3, "RPBE": 2.01, "ωB97M-V on a cluster": 1.36}, {"member": "PF₅", "note": "Other bonds changed too, so its value isn't this step's. The bond may stay as a dative one, so this is an addition across it. Its path starts after some of the surface's atoms have changed their bonds, whose barrier wasn't calculated. Its path starts from an adduct with the surface, whose forming wasn't followed."}], "agreement": {"margin": 0.03, "all methods but RPBE and CCSD(T) on a cluster and ωB97M-V on a cluster": {"on_each_member's_sign": {"agree": 4, "disagree": 0}, "on_each_pair's_order": {"agree": 6, "disagree": 0}}, "all methods": {"on_each_member's_sign": {"agree": 3, "disagree": 0, "too_close_to_tell": 1}, "on_each_pair's_order": {"agree": 6, "disagree": 0}}, "HSE06-D3(BJ) against r²SCAN+rVV10": {"on_each_member's_sign": {"agree": 4, "disagree": 0}, "on_each_pair's_order": {"agree": 6, "disagree": 0}, "mean_difference": 0.145, "mean_absolute_difference_as_percent_of_the_mean_size": 13.8, "mean_absolute_difference_in_changes_between_members_as_percent_of_their_mean_size": 19.3}, "rev-vdW-DF2 against r²SCAN+rVV10": {"on_each_member's_sign": {"agree": 4, "disagree": 0}, "on_each_pair's_order": {"agree": 6, "disagree": 0}, "mean_difference": 0.0475, "mean_absolute_difference_as_percent_of_the_mean_size": 4.7, "mean_absolute_difference_in_changes_between_members_as_percent_of_their_mean_size": 6.1}, "RPBE against r²SCAN+rVV10": {"on_each_member's_sign": {"agree": 3, "disagree": 0, "too_close_to_tell": 1}, "on_each_pair's_order": {"agree": 6, "disagree": 0}, "mean_difference": 0.87, "mean_absolute_difference_as_percent_of_the_mean_size": 77.3, "mean_absolute_difference_in_changes_between_members_as_percent_of_their_mean_size": 21.3}, "CCSD(T) on a cluster against r²SCAN+rVV10": {"on_each_member's_sign": {"agree": 2, "disagree": 0}, "on_each_pair's_order": {"agree": 1, "disagree": 0}, "mean_difference": 0.125, "mean_absolute_difference_as_percent_of_the_mean_size": 11.1, "mean_absolute_difference_in_changes_between_members_as_percent_of_their_mean_size": 15.6}, "ωB97M-V on a cluster against r²SCAN+rVV10": {"on_each_member's_sign": {"agree": 2, "disagree": 0}, "on_each_pair's_order": {"agree": 1, "disagree": 0}, "mean_difference": 0.08, "mean_absolute_difference_as_percent_of_the_mean_size": 7.1, "mean_absolute_difference_in_changes_between_members_as_percent_of_their_mean_size": 6.3}}}]}